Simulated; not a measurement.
{"formula": "FeRhIr2", "space_group": "Pmm2", "property": "magnetic ground state among collinear orders", "method": {"name": "r²SCAN", "program": "dft", "known_error": "On metals of V to Ni other than oxides and halides in our tests, it told rightly whether a magnet has a net moment or is an antiferromagnet in 82 of 96, made strong magnets' net moments 14% too large on average, and gave moments to 13 of 22 that have no magnetic order. Its competing phases and elements may have used any of our builds. Put on one zero, their energies agreed within 0.13 meV per atom in nine of ten, but about one magnetic run in fifty ended in another state."}, "notes": ["The moments are spins alone, and a site's is that within a sphere whose radius is about 0.4 of its atom's shortest bond.", "A label such as Ir1 counts that element's sites, in the structure's order.", "The values with spin–orbit coupling rest on a further run, with no atom moved and the spins started along c. All the others leave it out.", "r²SCAN puts the magnetic metals Cr, Fe and Co too low in energy beside many of their compounds, so one that has been made can seem unstable, most of all where that element is among its competing phases.", "Plain r²SCAN's moments in the antiferromagnetic metals that we tested were about right where the measured ones are large, but 1 to 2 μB too high where those are about 2 μB or less. Plain r²SCAN also gives moments, small or large, to many metals that have no magnetic order."], "caution": "Some of these results are doubtful; see the notes after them.", "values": {"magnetic_order": "antiferromagnetic", "kind_of_order_is_decided_in_this_method": true, "net_moment_μB_per_formula_unit": 0.0, "site_moments_μB": {"Fe": [3.2, -3.2], "Rh": [0.18, -0.18], "Ir1": [0.07, -0.07], "Ir2": [0.06, -0.06]}, "with_spin_orbit": {"sizes_of_spin_moments_μB": {"Fe": 3.18, "Rh": 0.18}}, "without_it_on_the_same_k_points": {"sizes_of_spin_moments_μB": {"Fe": 3.2, "Rh": 0.17}}, "list_of_orders": [{"order": "the ground state's order (spins opposed in none of the Fe–Fe pairs at 2.71 Å, none at 3.75 Å, all at 5.39 Å and none at 5.42 Å)", "energy_meV_per_magnetic_atom": -33}, {"order": "spins opposed in half of the Fe–Fe pairs at 2.71 Å, all at 3.75 Å, all at 5.39 Å and all at 5.42 Å", "energy_meV_per_magnetic_atom": -17.4}, {"order": "spins opposed in half of the Fe–Fe pairs at 2.71 Å, none at 3.75 Å, all at 5.39 Å and all at 5.42 Å", "energy_meV_per_magnetic_atom": -7.4}, {"order": "parallel spins", "energy_meV_per_magnetic_atom": 0}, {"order": "spins opposed in all of the Fe–Fe pairs at 2.71 Å, none at 3.75 Å, none at 5.39 Å and none at 5.42 Å", "energy_meV_per_magnetic_atom": 21}]}, "structure": {"cell": {"a": 2.716, "b": 3.761, "c": 5.352}, "sites": [["Fe", "1a", 0, 0, 0], ["Rh", "1d", 0.5, 0.5, 0.244], ["Ir", "1a", 0, 0, 0.5007], ["Ir", "1d", 0.5, 0.5, 0.7509]], "relaxed_in": "r²SCAN", "starting_structure": "a calculated one from the Alexandria database"}, "ground_state": {"method": "r²SCAN", "program": "dft", "energy_above_hull_meV_per_atom": 53}, "notes_on_the_results": {"notes": ["By their coarse meshes of k-points, the list's energies can be several meV off.", "Spins are parallel out to 4.64 Å, and opposed in all of the Fe–Fe pairs at 5.35 Å and in none at 5.43 Å. The spins form alternating (001) layers, 5.4 Å apart.", "This is the lowest state found from 13 collinear starts. The list's distances and energies, per Fe, are from rougher runs with fewer k-points, on the structure relaxed from parallel spins. With the two compared states relaxed and with the full k-points, this state lies 37 meV per Fe below parallel spins. The list leaves out further states, from +23 up."]}}